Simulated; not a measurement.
{"formula": "NaAlSi2O6", "space_group": "C2/c", "property": "band gap under pressure", "method": {"name": "r²SCAN, from cells of slightly less and more volume with the shape and atoms relaxed, at 0 K", "program": "dft", "known_error": "In our tests of r²SCAN on nine mostly stiff crystals without moments, the gap's dE/d ln V was on average 1.0 eV from the measured one and its dE/dP 7 meV per GPa, though a soft crystal's error per GPa can be many times that."}, "notes": ["The remaining notes are on the crystal's structure and ground state.", "The gap in r²SCAN is typically 20 to 30% too narrow, by our tests."], "caution": "The crystal's structure or ground state is in some doubt; see the notes after the results.", "values": {"gap_slope_with_pressure_meV_per_GPa": 64.1, "gap_slope_with_log_volume_eV": -8.78, "least_direct_gap_slope_with_log_volume_eV": -8.78, "hydrostatic_bulk_modulus_GPa": 137}, "measured": ["The measured bulk modulus is 134 GPa, at room temperature, by x-ray diffraction under pressure, on a single crystal (Nestola et al., 2006).", "A bulk modulus that is fitted to volumes under pressure depends on how fast the fit lets it rise with pressure, and can be off by several per cent. At room temperature it also tends to lie below its value at 0 K.", "Measured: bulk modulus 143 GPa (jadeite, 300 K).", "Measured: bulk modulus 129.2 GPa (jadeite, 300 K, isothermal, K'=4 fixed, XRD compression)."], "structure": {"cell": {"a": 9.431, "b": 8.562, "c": 5.228, "beta": 107.63}, "sites": [["Na", "4e", 0, 0.1995, 0.25], ["Al", "4e", 0, 0.5936, 0.25], ["Si", "8f", 0.2093, 0.0936, 0.7716], ["O", "8f", 0.1092, 0.4237, 0.1284], ["O", "8f", 0.1385, 0.2635, 0.7055], ["O", "8f", 0.1463, 0.0075, 0.9935]], "relaxed_in": "r²SCAN", "starting_structure": "a measured one from the Crystallography Open Database"}, "ground_state": {"method": "r²SCAN", "program": "dft", "energy_above_hull_meV_per_atom": 0, "band_gap_eV": 6.35, "magnetic_order": "none"}, "notes_on_the_results": {"notes": ["With 2% less and more volume (steps of 0.02 in ln V), and the shape and atoms relaxed, the pressure changes by +2.85 and −2.64 GPa, which is a bulk modulus of 137 GPa. Each 1% of volume changes a by 0.40%, b by 0.33% and c by 0.35%, and the angles too.", "The r²SCAN gap changes by +178 meV when squeezed and by −174 meV when stretched, so dE/d ln V is −8.78 eV and dE/dP is 64.1 meV per GPa.", "The gap stays direct, so the least direct gap has nearly the same slope.", "The remaining notes are on the crystal's structure and ground state.", "Learned potentials relaxed some other structures of this formula and put them higher, and DFT didn't calculate them, so one may still be lower."]}, "run_times": {"this_property": ["r²SCAN relaxation in a fixed cell, 7 runs (20 atoms, 196 k-points): from 14 s (2 steps) to 22 s (5 steps) on 16 vCPUs (AMD EPYC), summing to 2.1 min.", "r²SCAN single point with band energies, 2 runs (20 atoms, 48 k-points, bands at 34 k-points): 13 to 16 s each on 4 vCPUs (AMD EPYC).", "r²SCAN single point with band energies (20 atoms, 48 k-points, bands at 55 k-points): 8 s on 16 vCPUs (AMD EPYC).", "Together these used 38 vCPU-minutes."]}}